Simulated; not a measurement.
{"formula": "Ti2TaIr", "space_group": "Ama2", "property": "relaxed structure and formation energy", "method": {"name": "r²SCAN", "program": "our DFT code", "known_error": "On alloys and other crystals with few anions or none in our tests, it missed measured formation enthalpies by 0.05 eV per atom and volumes by 1.5% on average. Its competing phases and elements may have used any of our builds. Put on one zero, their energies agreed within 0.13 meV per atom in nine of ten, but about one magnetic run in fifty ended in another state."}, "notes": ["A learned potential took the relaxation's first steps, and DFT finished it. No distortion of lower symmetry was looked for, except any that an order of spins or orbitals brings, so the crystal may be unstable against one.", "The values with spin–orbit coupling rest on a further run, with no atom moved and the spins started along c. All the others leave it out. In our tests on six compounds, our DFT code and VASP differed by 0.01 eV per atom on average in the coupling's effect on the formation energy.", "The hull is built from a list of measured and predicted phases of these elements, in the same method. Most of those were relaxed by a learned potential and then loosely by DFT, which in a few left the potential's cell as it was.", "In our tests the cohesive energies of 22 transition metals missed by 0.4 eV per atom on average, and a compound carries its elements' errors in proportion.", "The states at the Fermi level are averaged over about 0.1 eV.", "A label such as Ti1 counts that element's sites, in the structure's order.", "The formation energy is relative to ω-Ti (lower in r²SCAN than its usual form), bcc Ta and fcc Ir."], "caution": "Some of these results are doubtful; see the notes after them.", "values": {"formation_energy_eV_per_atom": -0.602, "energy_above_hull_meV_per_atom": 0, "cohesive_energy_eV_per_atom": 6.71, "band_gap_eV": 0.0, "states_at_fermi_level_per_eV_per_atom": 0.73, "unenhanced_sommerfeld_coefficient_mJ_per_K2_per_mol_of_atoms": 1.71, "density_g_per_cm3": 12.15, "volume_Å3_per_atom": 16.02, "magnetic_order": "antiferromagnetic", "kind_of_order_is_decided_in_this_method": false, "net_moment_μB_per_formula_unit": 0.0, "formation_energy_with_spin_orbit_eV_per_atom": -0.617, "band_gap_with_spin_orbit_eV": 0.0, "states_at_fermi_level_with_spin_orbit_per_eV_per_atom": 0.73, "dimensions_of_bonding": 3, "is_polar": true, "nearest_neighbours_Å": {"Ti–Ta": 2.52, "Ti–Ti": 2.53, "Ta–Ir": 2.8}, "neighbours": {"Ti1": "6 Ti (2 at 2.53, 2 at 3.06 and 2 at 3.11 Å), 4 Ir (2 at 2.81 and 2 at 2.82 Å) and 4 Ta (2 at 3.07 and 2 at 3.11 Å)", "Ti2": "4 Ta (2 at 2.52 and 2 at 3.09 Å), 4 Ir (1 at 2.82 and 3 at 2.83 Å) and 6 Ti (2 at 3.06, 2 at 3.08 and 2 at 3.11 Å)", "Ta": "8 Ti (2 at 2.52 and 6 at 3.07 to 3.11 Å), 4 Ir (1 at 2.80, 1 at 2.81 and 2 at 2.82 Å) and 2 Ta at 3.11 Å", "Ir": "4 Ta (1 at 2.80, 1 at 2.81 and 2 at 2.82 Å) and 8 Ti (2 at 2.81, 3 at 2.82 and 3 at 2.83 Å) [icosahedron]"}, "lowest_mixture_of_other_formulas": [{"formula": "Ti5TaIr2", "space_group": "P-4m2", "share_of_atoms": 0.5, "formation_energy_eV_per_atom": -0.609, "structure_is_from": "OQMD"}, {"formula": "Ti3Ta3Ir2", "space_group": "R32", "share_of_atoms": 0.5, "formation_energy_eV_per_atom": -0.595, "structure_is_from": "OQMD"}], "energy_above_that_mixture_meV_per_atom": 0}, "structure": {"cell": {"a": 5.055, "b": 7.131, "c": 7.111}, "sites": [["Ti", "4a", 0, 0, 0], ["Ti", "4b", 0.25, 0.1235, 0.371], ["Ta", "4b", 0.25, 0.3732, 0.1204], ["Ir", "4b", 0.25, 0.2467, 0.7474]], "relaxed_in": "r²SCAN", "before_relaxation": {"source": "a calculated one from the Open Quantum Materials Database", "space_group": "Ama2", "cell": {"a": 5.02, "b": 7.177, "c": 7.155}, "sites": [["Ti", "4a", 0, 0, 0], ["Ti", "4b", 0.25, 0.1233, 0.3711], ["Ta", "4b", 0.25, 0.3733, 0.1202], ["Ir", "4b", 0.25, 0.2472, 0.7478]]}}, "notes_on_the_results": {"notes": ["Learned potentials relaxed some other structures of this formula and put them higher, and DFT didn't calculate them. The nearest is in space group Fm-3m, and is estimated to lie about 130 meV per atom higher.", "The relaxed crystal is itself among the listed phases, one from OQMD.", "The magnetic order is undecided, since the lowest states are too close to rank with confidence. DFT often gives a metal weak moments that the real one lacks, so this one's may not be real."]}, "run_times": {"relaxation_and_ground_state": ["The learned potential PET-MAD, first guess at the structure, which DFT may not use (8 atoms): 8 s on 4 vCPUs (AMD EPYC).", "Our DFT code, r²SCAN single point, 4 runs (8 atoms): from 13 s (250 k-points, light settings) to 26 s (250 k-points, spin-polarised, light settings) on 4 vCPUs (AMD EPYC), summing to 82 s.", "Our DFT code, r²SCAN single point, 9 runs (spin-polarised): from 17 s (16 atoms, 128 k-points, light settings) to 70 s (32 atoms, 180 k-points) on 16 vCPUs (AMD EPYC), summing to 4.6 min.", "Our DFT code, r²SCAN relaxation, 2 runs (spin-polarised): 21 s (8 atoms, 288 k-points, 6 steps) and 45 s (16 atoms, 360 k-points, 4 steps) on 16 vCPUs (AMD EPYC).", "Our DFT code, r²SCAN single point (8 atoms, 250 k-points, spin-polarised, light settings): 2.5 min on 4 vCPUs (AMD EPYC).", "Our DFT code, r²SCAN single point, 4 runs (16 atoms, 128 k-points, spin-polarised, light settings): 34 to 59 s each on 16 vCPUs (AMD EPYC), summing to 3.2 min.", "Our DFT code, r²SCAN single point with band energies (32 atoms, 180 k-points, bands at 118 k-points, spin-polarised): 2.5 min on 16 vCPUs (AMD EPYC).", "Our DFT code, r²SCAN single point with density of states (32 atoms, 32 k-points, 256-point k-mesh for the density of states, spin-polarised): 81 s on 16 vCPUs (AMD EPYC).", "Our DFT code, r²SCAN+SOC single point with density of states (32 atoms, 32 k-points, 256-point k-mesh for the density of states): 3.9 min on 16 vCPUs (AMD EPYC).", "Together these used 4.7 vCPU-hours."]}}